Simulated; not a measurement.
{"formula": "Ag2AsS2", "space_group": "C2/m", "property": "band gap", "method": {"name": "HSE06, without phonons or spin–orbit coupling", "program": "dft", "known_error": "In our tests HSE06 closed several narrow gaps, of up to 0.3 eV, and an optical one of 0.75 eV. A zero can also be false where the real crystal has a lower symmetry."}, "notes": ["The calculation keeps the crystal's symmetry, so it could miss a gap that needs orbitals or charges to order, or atoms to pair."], "values": {"band_gap_eV": 0.0}, "structure": {"cell": {"a": 13.83, "b": 3.966, "c": 8.89, "beta": 110.08}, "sites": [["Ag", "4i", 0.0826, 0, 0.3962], ["Ag", "4i", 0.3297, 0, 0.975], ["As", "4i", 0.3471, 0, 0.3969], ["S", "4i", 0.193, 0, 0.2056], ["S", "4i", 0.453, 0, 0.2559]], "relaxed_in": "r²SCAN", "starting_structure": "a calculated one from the Alexandria database"}, "ground_state": {"method": "r²SCAN", "program": "dft", "energy_above_hull_meV_per_atom": 61, "band_gap_eV": 0.0, "magnetic_order": "none"}, "notes_on_the_results": {"notes": ["The remaining notes are on the crystal's structure and ground state.", "The crystal lies 61 meV per atom above another structure of this formula, one from the Materials Project in space group Pc."]}, "run_times": {"this_property": ["HSE06 single point with band energies (10 atoms, 81 k-points, bands at 10 k-points): 34 s on 16 vCPUs (AMD EPYC).", "HSE06 single point (10 atoms, 81 k-points): 20 s on 16 vCPUs (AMD EPYC).", "Together these used 14 vCPU-minutes."]}}